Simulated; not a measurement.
{"formula": "Co4Al3Ge", "space_group": "Pmmm", "property": "surface energy and work function", "of": {"face": "(0 1 1)", "terminations": ["CoAl, with CoGe at 0.86 Å beneath it as cut", "CoAl, with CoAl at 0.90 Å and CoGe at 1.77 Å beneath it as cut"]}, "method": {"name": "r²SCAN on a slab", "program": "dft", "known_error": "In our r²SCAN tests on four faces of Fe and Ni, work functions were 0.25 to 1.0 eV too low, and Fe's mean surface energy matched measurement; other magnets' are untested."}, "notes": ["The slab was started in the crystal's magnetic order, and no other was tried at the face.", "The surface stress is rough: in our test on one face of a metal, it went from 0.8 to 1.9 N/m with the mesh and the thickness.", "The moments are sizes, for each element's outermost atoms, however deep those lie. Each is within a sphere whose radius is about 0.4 of its atom's shortest bond, so a change in that bond at the face changes the value by that alone.", "The cut breaks 38.4 Co–Al (2.46 to 2.50 Å), 15.4 Co–Co (2.75 to 2.83 Å), 7.7 Al–Al (2.76 to 2.83 Å), 7.7 Al–Ge (2.81 Å) and 7.7 Co–Ge (2.46 Å) bonds per nm², for the two new faces together.", "The slab's two sides differ, so its energy and stress are their means, and any pair of numbers is in the order of the terminations.", "The slab is bare and stoichiometric. A learned potential (PET-OMat) chose its cut and starting positions, from which r²SCAN relaxed it, with its middle held. A reconstruction may have been missed, and no other thickness was tried.", "The remaining notes are on the crystal's structure and ground state.", "r²SCAN puts the magnetic metals Cr, Fe and Co too low in energy beside many of their compounds, so one that has been made can seem unstable, most of all where that element is among its competing phases.", "r²SCAN can give a metal moments that are too large, or that the real one lacks, and can choose the wrong order."], "caution": "The crystal's structure or ground state is in some doubt; see the notes after the results.", "structure": {"cell": {"a": 2.887, "b": 3.994, "c": 7.982}, "sites": [["Co", "1a", 0, 0, 0], ["Co", "1c", 0, 0, 0.5], ["Co", "2r", 0, 0.5, 0.2565], ["Al", "1f", 0.5, 0.5, 0], ["Al", "2s", 0.5, 0, 0.2448], ["Ge", "1h", 0.5, 0.5, 0.5]], "relaxed_in": "r²SCAN", "starting_structure": "a calculated one from the Alexandria database", "slab": {"atoms": 48, "thickness_A": 10.6, "surface_cell": {"a": 2.89, "b": 18.04, "gamma": 90.0}}}, "values": {"mean_surface_energy_J_per_m2": 2.47, "work_function_eV": [4.15, 4.16], "mean_tensile_surface_stress_averaged_over_directions_N_per_m": 2.5, "outer_atoms_move_out_from_slab_middle_A": [{"Al": -0.07, "Co": -0.01}, {"Al": -0.09, "Co": -0.05}], "moment_within_spheres_of_topmost_atoms_μB": [{"Co": 1.62}, {"Co": 1.59}], "their_moment_within_spheres_in_the_crystal_μB": [{"Co": 0.77}, {"Co": 0.78}]}, "ground_state": {"method": "r²SCAN", "program": "dft", "energy_above_hull_meV_per_atom": 27, "magnetic_order": "antiferromagnetic"}, "notes_on_the_results": {"notes": ["Another cut of this face gives 2.49 J/m², as the mean of its two sides.", "The remaining notes are on the crystal's structure and ground state.", "In its magnetic order, a distortion strains the crystal by up to 1.4%, which is averaged out in the structure that is given."]}, "run_times": {"this_property": ["The learned potential PET-OMat, first guess at the structure, which DFT may not use (16 atoms): 11 s on 4 vCPUs (AMD EPYC).", "The learned potential PET-OMat, screening and relaxations of candidate slabs, 3 runs (at most 96 atoms): from 25 s (1 face) to 1.7 min (12 faces) on 16 vCPUs, summing to 2.8 min.", "r²SCAN relaxation in a fixed cell, 4 runs (spin-polarised, cell with vacuum): from 80 s (32 atoms, 65 k-points, 5 steps) to 4.5 min (48 atoms, 26 k-points, 6 steps) on 16 vCPUs, summing to 10 min.", "r²SCAN single point, 7 runs (spin-polarised): from 45 s (16 atoms, 1,083 k-points) to 3.0 min (48 atoms, 57 k-points, cell with vacuum) on 16 vCPUs, summing to 13 min.", "Together these used 6.9 vCPU-hours.", "These runs were for 4 cuts of its faces together."]}}